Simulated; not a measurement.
{"formula": "K3Sr(BO3)2", "space_group": "P-3m1", "property": "plasma frequency and Fermi velocity", "method": {"name": "r²SCAN", "program": "The DFT code and BoltzTraP2 26.3.1", "known_error": "In our tests on 28 metals, its plasma frequencies missed the measured ones by 13% in the median and were mostly too high, most of all in the magnets Fe and FeSn, at 1.7 and 2.6 times the measured."}, "notes": ["BoltzTraP2 interpolated the bands from 366 irreducible k-points. The sums over the Fermi surface are at 300 K, without spin–orbit coupling. The plasma frequency is Drude's, unscreened. All electrons are taken to have one mean free path λ, which isn't calculated. Correlations that make electrons heavier are left out.", "These are the figures of the magnetic order that is given, and can change much with that order.", "The remaining notes are on the crystal's structure and ground state.", "r²SCAN can give a metal moments that are too large, or that the real one lacks, and can choose the wrong order."], "caution": "Some of these results are doubtful; see the notes after them.", "structure": {"cell": {"a": 5.72, "c": 6.889}, "sites": [["K", "1a", 0, 0, 0], ["K", "2d", "1/3", "2/3", 0.2455], ["Sr", "1b", 0, 0, 0.5], ["B", "2d", "1/3", "2/3", 0.7271], ["O", "6i", 0.1949, 0.8051, 0.727]], "relaxed_in": "r²SCAN", "starting_structure": "a calculated one from the Alexandria database"}, "values": {"plasma_frequency_eV": 0.98, "rms_fermi_velocity_1e5_m_per_s": 1.16, "resistivity_times_mean_free_path_1e-16_ohm_m2": 62.6, "lowest_plasma_frequency_eV": 0.17, "highest_plasma_frequency_eV": 1.19, "resistivity_times_mean_free_path_along_best_axis_1e-16_ohm_m2": 42.3, "resistivity_times_mean_free_path_along_worst_axis_1e-16_ohm_m2": null, "spin_polarisation_of_current_percent": -100}, "ground_state": {"method": "r²SCAN", "program": "dft", "energy_above_hull_meV_per_atom": 37, "magnetic_order": "ferromagnetic", "kind_of_order_is_decided_in_this_method": false}, "notes_on_the_results": {"notes": ["The plasma frequency is 1.19 eV in the ab plane and 0.17 along c, with a root mean square of 0.98.", "The resistivity times λ is 42.3 × 10⁻¹⁶ Ω m² in the ab plane and 1500 along c, with a harmonic mean of 62.6. A product of over 999 isn't given as a value, since it is only rough, and the k-mesh's noise can make it far too low.", "The mean plasma frequency is 0.00 eV for the majority spin and 0.98 eV for the minority spin, which add in squares. In these sums the two spins have 0.00 and 0.44 states per eV and atom. With one relaxation time, the current's spin polarisation is 100%, in favour of the minority spin.", "A plasma frequency under 0.2 eV may be mostly the k-mesh's noise.", "The remaining notes are on the crystal's structure and ground state.", "The magnetic order is undecided, since a rougher run with opposed spins, which are slight within the atomic spheres, ended near or below parallel spins and wasn't followed up.", "The ground state's Fermi level lies about 0.4 eV below a gap of about 3.4 eV, with 1 hole between them for every 12 atoms. The crystal's carriers and moments are those of holes in its anions' p bands. A functional without exact exchange spreads such holes too far, and so can a hybrid on the same symmetric structure. A real crystal would probably trap them, on single anions or in bonds between two, and not be a magnetic metal."]}, "run_times": {"this_property": ["r²SCAN single point with band energies, 5 runs (12 atoms, 525 k-points, spin-polarised): from 21 s (bands at 55 k-points) to 52 s (bands at 320 k-points) on 16 vCPUs (Intel Xeon), summing to 2.8 min.", "BoltzTraP2, band interpolation and Boltzmann transport, 3 runs (12 atoms, 4 bands): from 3 s (55 irreducible k-points) to 3 s (366 irreducible k-points) on 4 vCPUs (AMD EPYC), summing to 9 s.", "Together these used 45 vCPU-minutes."]}}